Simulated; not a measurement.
{"formula": "YGa2Sn", "space_group": "P4/mmm", "property": "orbital make-up of the electronic states", "method": {"name": "r²SCAN, with Löwdin's projections of the states", "program": "our DFT code", "known_error": "In our tests on 61 crystals, our DFT code and VASP agreed within 0.05 eV on a centre and 1 point on a share nine times in ten, but another choice of orbitals often changes a share by 10 to 60% of itself, and typically moves a centre by 0.1 eV, or by 0.3 for an early metal's d and 0.7 for a metal's p."}, "notes": ["Our DFT code projects the states on free atoms' orbitals, made orthogonal by Löwdin's method, and our own script averages over energy, so counts and shares are approximate.", "A shell's centre is the mean energy of the middle 80% of its filled states, over all its element's atoms, and its marks are the means around their 10% and 90% points. Its count includes its share of the bonds, so a formally empty shell has one too.", "Energies are from the Fermi level, and states are counted down to −17 eV. A shell may have gaps between its marks, so its centre is a mean and needn't be a level. Weight in a distant band can pull a mark far out, and the centre too.", "Densities of states are of both spins, and are converged to about 5%, except beside narrow peaks and in dips. Those at the Fermi level are averaged over about 0.1 eV, so beside a steep edge they take in its tail.", "The rest of the states lies in shells that aren't named, such as most elements' outer s, or in no orbital, as between the atoms. Most metals' empty p shells aren't projected on, so their neighbours' counts and shares take in part of that weight.", "The d shell of Y is wide enough to take in part of the neighbours' states, so its weight in the filled states and at the Fermi level can be too high.", "These states are calculated without spin–orbit coupling, which would split Sn 5p.", "The remaining notes are on the crystal's structure and ground state.", "r²SCAN puts grey tin, the reference for Sn, about 0.1 eV per atom too far below white tin, the metal (against the real difference in Mehl et al., arXiv:2010.07168). So a metal's formation energy can be about 0.1 eV too high for each Sn atom, as our fit to measured intermetallics also finds, with a wide scatter. That changes its energy above the hull only where elemental Sn is a competing phase."], "values": {"filled_shells": {"Y 4d": {"electrons_per_atom": 2.4, "centre_eV": -2.8, "lower_mark_eV": -7.0, "upper_mark_eV": -0.6}, "Ga 4s": {"electrons_per_atom": 1.3, "centre_eV": -5.81, "lower_mark_eV": -9.2, "upper_mark_eV": -1.4}, "Ga 4p": {"electrons_per_atom": 1.9, "centre_eV": -3.3, "lower_mark_eV": -8.4, "upper_mark_eV": -0.7}, "Sn 5s": {"electrons_per_atom": 1.3, "centre_eV": -7.45, "lower_mark_eV": -10.0, "upper_mark_eV": -2.9}, "Sn 5p": {"electrons_per_atom": 2.5, "centre_eV": -3.31, "lower_mark_eV": -7.4, "upper_mark_eV": -0.8}}, "states_at_the_fermi_level_per_eV_per_atom": 0.47, "mean_states_per_eV_per_atom_in_ranges_from_the_fermi_level": {"−1.5 to 0 eV": 0.41, "−0.3 to 0 eV": 0.38, "0 to 0.3 eV": 0.49, "0 to 1.5 eV": 0.41}, "shares_at_the_fermi_level_percent": {"Ga 4p": 33, "Y 4d": 25, "Sn 5p": 20, "Ga 4s": 15, "Sn 5s": 3, "the rest": 3}, "states_at_the_fermi_level_per_eV_per_atom_of_its_element": {"Y 4d": 0.48, "Ga 4s": 0.14, "Ga 4p": 0.31, "Sn 5s": 0.057, "Sn 5p": 0.37}}, "structure": {"cell": {"a": 4.487, "c": 4.254}, "sites": [["Y", "1a", 0, 0, 0], ["Ga", "2e", 0, 0.5, 0.5], ["Sn", "1c", 0.5, 0.5, 0]], "relaxed_in": "r²SCAN", "starting_structure": "a calculated one from the Alexandria database"}, "ground_state": {"method": "r²SCAN", "program": "our DFT code", "energy_above_hull_meV_per_atom": 97, "magnetic_order": "none"}, "notes_on_the_results": {"notes": ["Within 1.5 eV of the Fermi level the density of states, per eV and atom and averaged over about 0.1 eV, is highest (0.53) at +1.35 eV. Within 1.5 eV of the Fermi level it is lowest (0.30) at +0.80 eV."]}, "run_times": {"this_property": ["Our DFT code, r²SCAN single point with density of states (4 atoms, 8×8×8 k-mesh, 3,600-point k-mesh for the density of states): 23 s on 4 vCPUs (AMD EPYC)."]}}